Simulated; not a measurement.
{"series": "on several surfaces: SiCl₄ dissociates at its bond to Cl", "what_changes": "the surface", "about": "These values are gathered from the members' own records, and the series may have further members that aren't given here. A pair of members is compared in the methods that have both. The methods disagree on it if two put it in opposite orders, each by more than any stated margin, and it's otherwise too close to tell if one is within that margin. Signs are counted likewise. A percentage is null where the mean size is within the margin. Agreement between methods doesn't show that they're right.", "quantities": [{"quantity": "the barrier from the lowest earlier minimum on the surface to the saddle, in eV"}, {"quantity": "the largest rise on the whole way from the reactants to the products, any desorption included, in eV"}, {"quantity": "the saddle's energy from the gas, in eV", "methods_and_checks": [{"for": ["bare Si(100), with buckled dimers (p(2×2))", "bare amorphous InGaZnO₄", "bare anatase TiO₂(101)", "bare wurtzite ZnO(10-10)", "bare α-Al₂O₃(0001)", "bare β-Si₃N₄(0001)"], "about": "Plane-wave PAW DFT on slabs in VASP 6.6.1, with no zero-point terms. A learned potential proposed the structures, r²SCAN+rVV10 converged them, and any other method is a single point on those. This sort of step missed our check against measurements. Against 2 measured activation energies of water's and methanol's sticking on Si(001), with zero-point terms added, r²SCAN+rVV10 was off by 0.45 eV on average (123% of their mean size), and too low in each. On the same structures the error was 0.27 eV (74%) in HSE06-D3(BJ), 0.33 eV (92%) in rev-vdW-DF2, 0.15 eV (40%) in RPBE. An apparent activation energy of sticking is only a rough measure of the saddle's energy from the gas. No precursor was checked. These checks, and any counts of repeated searches, are from calculations in our DFT code, another code. On our DFT code's structures for 81 cases, VASP's barriers and energies differed from that code's by a mean 0.016 eV in r²SCAN+rVV10 (1.4% of their mean size), by 0.009 eV or less in HSE06-D3(BJ) and RPBE (under 1%), and by 0.031 eV in rev-vdW-DF2 (3%). In the 38 quickest of 64 cases that were repeated whole, r²SCAN+rVV10's values differed by a median 0.013 eV (1%). But three of those searches ended with another path or site, and had values up to fourfold, or 1.5 eV, apart. RPBE has no dispersion term, so can put a state that dispersion binds, as it does a large adsorbed molecule, far too high. The methods' agreement is therefore also counted without it."}, {"for": ["bare α-quartz SiO₂(0001), closed by siloxane bridges"], "about": "Plane-wave PAW DFT on slabs in VASP 6.6.1, with no zero-point terms. A learned potential proposed the structures, r²SCAN+rVV10 converged them, and any other method is a single point on those. This sort of step missed our check against measurements. Against 2 measured activation energies of water's and methanol's sticking on Si(001), with zero-point terms added, r²SCAN+rVV10 was off by 0.45 eV on average (123% of their mean size), and too low in each. On the same structures the error was 0.27 eV (74%) in HSE06-D3(BJ), 0.33 eV (92%) in rev-vdW-DF2, 0.15 eV (40%) in RPBE. An apparent activation energy of sticking is only a rough measure of the saddle's energy from the gas. No precursor was checked. These checks, and any counts of repeated searches, are from calculations in our DFT code, another code. On our DFT code's structures for 81 cases, VASP's barriers and energies differed from that code's by a mean 0.016 eV in r²SCAN+rVV10 (1.4% of their mean size), by 0.009 eV or less in HSE06-D3(BJ) and RPBE (under 1%), and by 0.031 eV in rev-vdW-DF2 (3%). In the 38 quickest of 64 cases that were repeated whole, r²SCAN+rVV10's values differed by a median 0.013 eV (1%). But three of those searches ended with another path or site, and had values up to fourfold, or 1.5 eV, apart. RPBE has no dispersion term, so can put a state that dispersion binds, as it does a large adsorbed molecule, far too high. The methods' agreement is therefore also counted without it. A value “on a cluster” is a hybrid's on the slab, corrected to the named method on a cluster that is cut from it, and so isn't independent of that hybrid's."}], "members": [{"member": "bare Si(100), with buckled dimers (p(2×2))", "r²SCAN+rVV10": -0.19, "HSE06-D3(BJ)": -0.4, "rev-vdW-DF2": -0.36, "RPBE": 0.73}, {"member": "bare amorphous InGaZnO₄", "note": "It lies at whichever site of one amorphous patch its own search chose, so a difference from another member can be that of their sites.", "r²SCAN+rVV10": -0.83, "HSE06-D3(BJ)": -0.89, "rev-vdW-DF2": -0.64, "RPBE": 0.71}, {"member": "bare anatase TiO₂(101)", "note": "Its own record lists a doubt.", "r²SCAN+rVV10": -0.38, "HSE06-D3(BJ)": -0.58, "rev-vdW-DF2": -0.29, "RPBE": 0.82}, {"member": "bare wurtzite ZnO(10-10)", "note": "A path with no barrier was found."}, {"member": "bare α-Al₂O₃(0001)", "r²SCAN+rVV10": 0.03, "HSE06-D3(BJ)": -0.12, "rev-vdW-DF2": 0.02, "RPBE": 1.16}, {"member": "bare α-quartz SiO₂(0001), closed by siloxane bridges", "note": "Its own record lists a doubt. Its saddle is very loose, or another motion's.", "r²SCAN+rVV10": 3.38, "HSE06-D3(BJ)": 3.23, "rev-vdW-DF2": 3.32, "RPBE": 4.48, "ωB97M-V on a cluster": 3.23}, {"member": "bare β-Si₃N₄(0001)", "note": "Its own record lists a doubt.", "r²SCAN+rVV10": -2.83, "HSE06-D3(BJ)": -3.15, "rev-vdW-DF2": -2.61, "RPBE": -0.99}], "agreement": {"margin": 0.03, "all methods but RPBE and ωB97M-V on a cluster": {"on_each_member's_sign": {"agree": 5, "disagree": 0, "too_close_to_tell": 1}, "on_each_pair's_order": {"agree": 14, "disagree": 1}}, "all methods": {"on_each_member's_sign": {"agree": 2, "disagree": 4}, "on_each_pair's_order": {"agree": 13, "disagree": 1, "too_close_to_tell": 1}}, "HSE06-D3(BJ) against r²SCAN+rVV10": {"on_each_member's_sign": {"agree": 5, "disagree": 0, "too_close_to_tell": 1}, "on_each_pair's_order": {"agree": 15, "disagree": 0}, "mean_difference": -0.182, "mean_absolute_difference_as_percent_of_the_mean_size": 14.3, "mean_absolute_difference_in_changes_between_members_as_percent_of_their_mean_size": 4.5}, "rev-vdW-DF2 against r²SCAN+rVV10": {"on_each_member's_sign": {"agree": 5, "disagree": 0, "too_close_to_tell": 1}, "on_each_pair's_order": {"agree": 14, "disagree": 1}, "mean_difference": 0.0433, "mean_absolute_difference_as_percent_of_the_mean_size": 9.7, "mean_absolute_difference_in_changes_between_members_as_percent_of_their_mean_size": 8.3}, "RPBE against r²SCAN+rVV10": {"on_each_member's_sign": {"agree": 2, "disagree": 3, "too_close_to_tell": 1}, "on_each_pair's_order": {"agree": 13, "disagree": 1, "too_close_to_tell": 1}, "mean_difference": 1.29, "mean_absolute_difference_as_percent_of_the_mean_size": 101.2, "mean_absolute_difference_in_changes_between_members_as_percent_of_their_mean_size": 17.7}}}, {"quantity": "the adsorption energy, in eV", "methods_and_checks": [{"for": ["bare Si(100), with buckled dimers (p(2×2))", "bare amorphous InGaZnO₄", "bare anatase TiO₂(101)", "bare wurtzite ZnO(10-10)", "bare α-Al₂O₃(0001)", "bare β-Si₃N₄(0001)"], "about": "Plane-wave PAW DFT on slabs in VASP 6.6.1, with no zero-point terms. A learned potential proposed the structures, r²SCAN+rVV10 converged them, and any other method is a single point on those. This sort of step missed our check against measurements. Against 2 measured activation energies of water's and methanol's sticking on Si(001), with zero-point terms added, r²SCAN+rVV10 was off by 0.45 eV on average (123% of their mean size), and too low in each. On the same structures the error was 0.27 eV (74%) in HSE06-D3(BJ), 0.33 eV (92%) in rev-vdW-DF2, 0.15 eV (40%) in RPBE. An apparent activation energy of sticking is only a rough measure of the saddle's energy from the gas. No precursor was checked. These checks, and any counts of repeated searches, are from calculations in our DFT code, another code. On our DFT code's structures for 81 cases, VASP's barriers and energies differed from that code's by a mean 0.016 eV in r²SCAN+rVV10 (1.4% of their mean size), by 0.009 eV or less in HSE06-D3(BJ) and RPBE (under 1%), and by 0.031 eV in rev-vdW-DF2 (3%). In the 38 quickest of 64 cases that were repeated whole, r²SCAN+rVV10's values differed by a median 0.013 eV (1%). But three of those searches ended with another path or site, and had values up to fourfold, or 1.5 eV, apart. RPBE has no dispersion term, so can put a state that dispersion binds, as it does a large adsorbed molecule, far too high. The methods' agreement is therefore also counted without it."}, {"for": ["bare α-quartz SiO₂(0001), closed by siloxane bridges"], "about": "Plane-wave PAW DFT on slabs in VASP 6.6.1, with no zero-point terms. A learned potential proposed the structures, r²SCAN+rVV10 converged them, and any other method is a single point on those. This sort of step missed our check against measurements. Against 2 measured activation energies of water's and methanol's sticking on Si(001), with zero-point terms added, r²SCAN+rVV10 was off by 0.45 eV on average (123% of their mean size), and too low in each. On the same structures the error was 0.27 eV (74%) in HSE06-D3(BJ), 0.33 eV (92%) in rev-vdW-DF2, 0.15 eV (40%) in RPBE. An apparent activation energy of sticking is only a rough measure of the saddle's energy from the gas. No precursor was checked. These checks, and any counts of repeated searches, are from calculations in our DFT code, another code. On our DFT code's structures for 81 cases, VASP's barriers and energies differed from that code's by a mean 0.016 eV in r²SCAN+rVV10 (1.4% of their mean size), by 0.009 eV or less in HSE06-D3(BJ) and RPBE (under 1%), and by 0.031 eV in rev-vdW-DF2 (3%). In the 38 quickest of 64 cases that were repeated whole, r²SCAN+rVV10's values differed by a median 0.013 eV (1%). But three of those searches ended with another path or site, and had values up to fourfold, or 1.5 eV, apart. RPBE has no dispersion term, so can put a state that dispersion binds, as it does a large adsorbed molecule, far too high. The methods' agreement is therefore also counted without it. A value “on a cluster” is a hybrid's on the slab, corrected to the named method on a cluster that is cut from it, and so isn't independent of that hybrid's."}], "members": [{"member": "bare Si(100), with buckled dimers (p(2×2))", "r²SCAN+rVV10": -0.44, "HSE06-D3(BJ)": -0.62, "rev-vdW-DF2": -0.48, "RPBE": 0.24}, {"member": "bare amorphous InGaZnO₄", "note": "It lies at whichever site of one amorphous patch its own search chose, so a difference from another member can be that of their sites.", "r²SCAN+rVV10": -1.36, "HSE06-D3(BJ)": -1.48, "rev-vdW-DF2": -1.05, "RPBE": 0.44}, {"member": "bare anatase TiO₂(101)", "note": "Its own record lists a doubt.", "r²SCAN+rVV10": -0.67, "HSE06-D3(BJ)": -0.83, "rev-vdW-DF2": -0.55, "RPBE": 0.37}, {"member": "bare wurtzite ZnO(10-10)", "r²SCAN+rVV10": -0.74, "HSE06-D3(BJ)": -0.8, "rev-vdW-DF2": -0.57, "RPBE": 0.33}, {"member": "bare α-Al₂O₃(0001)", "r²SCAN+rVV10": -0.71, "HSE06-D3(BJ)": -0.89, "rev-vdW-DF2": -0.63, "RPBE": 0.15}, {"member": "bare α-quartz SiO₂(0001), closed by siloxane bridges", "note": "Its own record lists a doubt.", "r²SCAN+rVV10": -0.35, "HSE06-D3(BJ)": -0.47, "rev-vdW-DF2": -0.33, "RPBE": 0.21, "ωB97M-V on a cluster": -0.45}, {"member": "bare β-Si₃N₄(0001)", "note": "Its own record lists a doubt.", "r²SCAN+rVV10": -2.92, "HSE06-D3(BJ)": -3.25, "rev-vdW-DF2": -2.73, "RPBE": -1.06}], "agreement": {"margin": 0.03, "all methods but RPBE and ωB97M-V on a cluster": {"on_each_member's_sign": {"agree": 7, "disagree": 0}, "on_each_pair's_order": {"agree": 19, "disagree": 0, "too_close_to_tell": 2}}, "all methods": {"on_each_member's_sign": {"agree": 1, "disagree": 6}, "on_each_pair's_order": {"agree": 9, "disagree": 9, "too_close_to_tell": 3}}, "HSE06-D3(BJ) against r²SCAN+rVV10": {"on_each_member's_sign": {"agree": 7, "disagree": 0}, "on_each_pair's_order": {"agree": 19, "disagree": 0, "too_close_to_tell": 2}, "mean_difference": -0.164, "mean_absolute_difference_as_percent_of_the_mean_size": 16.0, "mean_absolute_difference_in_changes_between_members_as_percent_of_their_mean_size": 10.3}, "rev-vdW-DF2 against r²SCAN+rVV10": {"on_each_member's_sign": {"agree": 7, "disagree": 0}, "on_each_pair's_order": {"agree": 19, "disagree": 0, "too_close_to_tell": 2}, "mean_difference": 0.121, "mean_absolute_difference_as_percent_of_the_mean_size": 12.9, "mean_absolute_difference_in_changes_between_members_as_percent_of_their_mean_size": 15.4}, "RPBE against r²SCAN+rVV10": {"on_each_member's_sign": {"agree": 1, "disagree": 6}, "on_each_pair's_order": {"agree": 10, "disagree": 9, "too_close_to_tell": 2}, "mean_difference": 1.12, "mean_absolute_difference_as_percent_of_the_mean_size": 109.5, "mean_absolute_difference_in_changes_between_members_as_percent_of_their_mean_size": 66.0}}}, {"quantity": "the reaction energy, in eV", "methods_and_checks": [{"for": ["bare Si(100), with buckled dimers (p(2×2))", "bare amorphous InGaZnO₄", "bare anatase TiO₂(101)", "bare wurtzite ZnO(10-10)", "bare α-Al₂O₃(0001)", "bare β-Si₃N₄(0001)"], "about": "Plane-wave PAW DFT on slabs in VASP 6.6.1, with no zero-point terms. A learned potential proposed the structures, r²SCAN+rVV10 converged them, and any other method is a single point on those. This sort of step missed our check against measurements. Against 2 measured activation energies of water's and methanol's sticking on Si(001), with zero-point terms added, r²SCAN+rVV10 was off by 0.45 eV on average (123% of their mean size), and too low in each. On the same structures the error was 0.27 eV (74%) in HSE06-D3(BJ), 0.33 eV (92%) in rev-vdW-DF2, 0.15 eV (40%) in RPBE. An apparent activation energy of sticking is only a rough measure of the saddle's energy from the gas. No precursor was checked. These checks, and any counts of repeated searches, are from calculations in our DFT code, another code. On our DFT code's structures for 81 cases, VASP's barriers and energies differed from that code's by a mean 0.016 eV in r²SCAN+rVV10 (1.4% of their mean size), by 0.009 eV or less in HSE06-D3(BJ) and RPBE (under 1%), and by 0.031 eV in rev-vdW-DF2 (3%). In the 38 quickest of 64 cases that were repeated whole, r²SCAN+rVV10's values differed by a median 0.013 eV (1%). But three of those searches ended with another path or site, and had values up to fourfold, or 1.5 eV, apart. RPBE has no dispersion term, so can put a state that dispersion binds, as it does a large adsorbed molecule, far too high. The methods' agreement is therefore also counted without it."}, {"for": ["bare α-quartz SiO₂(0001), closed by siloxane bridges"], "about": "Plane-wave PAW DFT on slabs in VASP 6.6.1, with no zero-point terms. A learned potential proposed the structures, r²SCAN+rVV10 converged them, and any other method is a single point on those. This sort of step missed our check against measurements. Against 2 measured activation energies of water's and methanol's sticking on Si(001), with zero-point terms added, r²SCAN+rVV10 was off by 0.45 eV on average (123% of their mean size), and too low in each. On the same structures the error was 0.27 eV (74%) in HSE06-D3(BJ), 0.33 eV (92%) in rev-vdW-DF2, 0.15 eV (40%) in RPBE. An apparent activation energy of sticking is only a rough measure of the saddle's energy from the gas. No precursor was checked. These checks, and any counts of repeated searches, are from calculations in our DFT code, another code. On our DFT code's structures for 81 cases, VASP's barriers and energies differed from that code's by a mean 0.016 eV in r²SCAN+rVV10 (1.4% of their mean size), by 0.009 eV or less in HSE06-D3(BJ) and RPBE (under 1%), and by 0.031 eV in rev-vdW-DF2 (3%). In the 38 quickest of 64 cases that were repeated whole, r²SCAN+rVV10's values differed by a median 0.013 eV (1%). But three of those searches ended with another path or site, and had values up to fourfold, or 1.5 eV, apart. RPBE has no dispersion term, so can put a state that dispersion binds, as it does a large adsorbed molecule, far too high. The methods' agreement is therefore also counted without it. A value “on a cluster” is a hybrid's on the slab, corrected to the named method on a cluster that is cut from it, and so isn't independent of that hybrid's."}], "members": [{"member": "bare Si(100), with buckled dimers (p(2×2))", "r²SCAN+rVV10": -2.61, "HSE06-D3(BJ)": -2.82, "rev-vdW-DF2": -2.5, "RPBE": -1.61}, {"member": "bare amorphous InGaZnO₄", "note": "It lies at whichever site of one amorphous patch its own search chose, so a difference from another member can be that of their sites.", "r²SCAN+rVV10": -3.1, "HSE06-D3(BJ)": -3.27, "rev-vdW-DF2": -2.67, "RPBE": -1.67}, {"member": "bare anatase TiO₂(101)", "note": "Its own record lists a doubt.", "r²SCAN+rVV10": -1.63, "HSE06-D3(BJ)": -1.78, "rev-vdW-DF2": -1.35, "RPBE": 0.11}, {"member": "bare wurtzite ZnO(10-10)", "r²SCAN+rVV10": -2.76, "HSE06-D3(BJ)": -2.92, "rev-vdW-DF2": -2.38, "RPBE": -1.28}, {"member": "bare α-Al₂O₃(0001)", "note": "In RPBE another of its products lies lower.", "r²SCAN+rVV10": -2.22, "HSE06-D3(BJ)": -2.45, "rev-vdW-DF2": -2.01, "RPBE": -0.8}, {"member": "bare α-quartz SiO₂(0001), closed by siloxane bridges", "note": "Its own record says why its value may be off, so it's left out here."}, {"member": "bare β-Si₃N₄(0001)", "note": "Its own record lists a doubt.", "r²SCAN+rVV10": -3.37, "HSE06-D3(BJ)": -3.69, "rev-vdW-DF2": -3.12, "RPBE": -1.5}], "agreement": {"margin": 0.03, "all methods but RPBE": {"on_each_member's_sign": {"agree": 6, "disagree": 0}, "on_each_pair's_order": {"agree": 14, "disagree": 1}}, "all methods": {"on_each_member's_sign": {"agree": 5, "disagree": 1}, "on_each_pair's_order": {"agree": 12, "disagree": 3}}, "HSE06-D3(BJ) against r²SCAN+rVV10": {"on_each_member's_sign": {"agree": 6, "disagree": 0}, "on_each_pair's_order": {"agree": 15, "disagree": 0}, "mean_difference": -0.207, "mean_absolute_difference_as_percent_of_the_mean_size": 7.9, "mean_absolute_difference_in_changes_between_members_as_percent_of_their_mean_size": 9.6}, "rev-vdW-DF2 against r²SCAN+rVV10": {"on_each_member's_sign": {"agree": 6, "disagree": 0}, "on_each_pair's_order": {"agree": 14, "disagree": 1}, "mean_difference": 0.277, "mean_absolute_difference_as_percent_of_the_mean_size": 10.6, "mean_absolute_difference_in_changes_between_members_as_percent_of_their_mean_size": 18.6}, "RPBE against r²SCAN+rVV10": {"on_each_member's_sign": {"agree": 5, "disagree": 1}, "on_each_pair's_order": {"agree": 12, "disagree": 3}, "mean_difference": 1.49, "mean_absolute_difference_as_percent_of_the_mean_size": 57.0, "mean_absolute_difference_in_changes_between_members_as_percent_of_their_mean_size": 46.6}}}]}